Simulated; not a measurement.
{"reaction": "Zr(iBu)Cl3 → ZrCl3 + iBu", "what": "Loss of iBu from trichloro(isobutyl)zirconium as a radical, in the gas", "ligands": {"iBu": "isobutyl"}, "about": "Each species is calculated as one uncharged molecule in vacuum, in its lowest form found, whatever its form in a real solid, liquid or vapour. Molecules are chosen to fill series, and some have never been made.", "series": ["Loss of iBu from M(iBu)Cl3 as a radical, in the gas", "Loss of X from ZrCl3X as a radical, in the gas", "Loss of iBu from Zr(iBu)Z3 as a radical, in the gas"], "method": {"program": "The DFT code, in Gaussian basis sets, with all electrons and scalar relativity (X2C).", "structures": "Shapes, conformers and spins were searched with the learned potential OrbMol-v2. The lowest few of each spin were then relaxed in PBE0-D3(BJ), which also gave the harmonic vibrations. That used x2c-TZVPPall on C and H, and the energies' basis on other atoms.", "energies": "Single points on those structures, each with a search for lower electronic states, in x2c-TZVPPall (quadruple zeta from K on) with added diffuse functions, and with no counterpoise correction. Open shells are unrestricted, and so is a singlet where that lowers it. Each species has the spin that is lowest in ωB97M-V, which is the main method. ωB97M(2) is a double hybrid. Its second-order term can fail badly for a partly filled d shell, above all in the first row.", "CCSD(T)": "On restricted Hartree–Fock orbitals, in x2c-TZVPPall, plus MP2's change on going to x2c-QZVPPall with added diffuse functions. Hf to Hg instead have cc-pwCVTZ-PP and cc-pwCVQZ-PP, with core potentials. The valence is correlated, with any shells just under it, and the rest is frozen. It isn't extrapolated to a complete basis.", "thermal_terms": "An ideal gas at 1 bar, of rigid rotors with PBE0-D3(BJ)'s unscaled harmonic vibrations. The entropy of modes under about 100 cm⁻¹ is damped by Grimme's formula. Only one conformer counts, so entropies and free energies of floppy molecules are rough. All the methods share these terms, and the spin–orbit shift.", "charges_and_bond_orders": "Intrinsic charges and spin populations come from the DFT code's own form of intrinsic atomic orbitals, and bond orders are Wiberg–Mayer indices in similar orbitals.", "spin_orbit_coupling": "Its shift is that of self-consistent two-component PBE0, in a triple-zeta basis with spin–orbit core potentials on heavy atoms. A light degenerate radical has its first-order lowering instead, and a free F, Cl or Br atom has its hydride's shift plus that lowering (an atom's from the DFT code's built-in PBE atom)."}, "check_against_measurements": "This reaction counts as unchecked, as the check had too few cases like it. On 30 measured transition metals' bond enthalpies (nearly all to F, Cl or methyl, and none of them to Zr or Hf), ωB97M-V is off by a mean of 18 kJ/mol (4.8%), and passes the marks that were set beforehand.", "check_of_the_search": "Of 139 random reactions that were searched again, with 2.5 times the effort and other random starts, 0 of 263 species and 2 of 32 saddles came out over 4 kJ/mol lower. The largest fall in a barrier was 41 kJ/mol (13%). The reaction enthalpies moved by a mean of 0.1 kJ/mol (0.04%). That leaves out 1 whose repeat hadn't ended.", "products_less_reactants": {"enthalpy_at_298_K_kJ_per_mol": {"ωB97M-V": 283.6, "PBE0-D3(BJ)": 277.2, "r²SCAN-D4": 267.2, "ωB97M(2)": 286.4, "CCSD(T)": 286.5}, "agreement": "The 5 values agree on its sign. They span 19 kJ/mol, or 7% of ωB97M-V's.", "its_parts_kJ_per_mol": {"ωB97M-V electronic energy": 292.2, "spin–orbit shift": -0.1, "PBE0-D3(BJ) zero-point energy": -9.9, "heating to 298 K": 1.5}, "PBE0-D3(BJ)_entropy_at_298_K_J_per_mol_K": 190, "ωB97M-V_Gibbs_energy_at_1_bar_kJ_per_mol": {"298 K": 227, "500 K": 187, "700 K": 147}, "D3(BJ)_dispersion's_part_of_PBE0's_value_kJ_per_mol": 20.6}, "the_broken_bond_in_PBE0-D3(BJ)": {"ligand": "iBu", "distances_Å": {"Zr–C": 2.16}, "bond_order": 0.9, "relaxed_force_constant_N_per_m": 216, "ligand's_intrinsic_charge_e": -0.22, "ligand's_Bader_charge_e": -0.4, "electronic_energy_to_part_the_unrelaxed_fragments_kJ_per_mol": 334, "their_relaxation_afterwards_kJ_per_mol": {"the rest": -18, "the ligand": -31}}, "ceilings_on_the_rate": {"method": "A rough ceiling, as no path was searched: the equilibrium constant, times the rate at which the two products would rejoin if every collision of hard spheres 5 Å across did so, and at most kT/h. A barrier to rejoining, a change of spin or the need to line up makes the real rate lower, perhaps by powers of ten. It's the forward rate alone, in the high-pressure limit, so a small molecule at a reactor's pressure can be far slower, and a surface far faster. The rates aren't checked against measurements, and an error of 10 kJ/mol changes one 8-fold at 300 °C. The methods share their entropies, whose error can be tenfold too, and isn't in the spread.", "200 °C": {"log10_of_the_rate_per_s": {"ωB97M-V": -11.5, "PBE0-D3(BJ)": -10.8, "r²SCAN-D4": -9.7, "ωB97M(2)": -11.8, "CCSD(T)": -11.8}, "spread_across_methods_in_powers_of_ten": 2.1, "in_ωB97M-V": {"set_by": "the products' parting", "ΔH_kJ_per_mol": 282, "log10_of_the_prefactor_of_exp(−ΔH/RT)_per_s": 19.7}}, "300 °C": {"log10_of_the_rate_per_s": {"ωB97M-V": -6.0, "PBE0-D3(BJ)": -5.4, "r²SCAN-D4": -4.5, "ωB97M(2)": -6.3, "CCSD(T)": -6.3}, "spread_across_methods_in_powers_of_ten": 1.8, "in_ωB97M-V": {"set_by": "the products' parting", "ΔH_kJ_per_mol": 281, "log10_of_the_prefactor_of_exp(−ΔH/RT)_per_s": 19.6}}, "400 °C": {"log10_of_the_rate_per_s": {"ωB97M-V": -2.2, "PBE0-D3(BJ)": -1.7, "r²SCAN-D4": -0.9, "ωB97M(2)": -2.4, "CCSD(T)": -2.4}, "spread_across_methods_in_powers_of_ten": 1.5, "in_ωB97M-V": {"set_by": "the products' parting", "ΔH_kJ_per_mol": 280, "log10_of_the_prefactor_of_exp(−ΔH/RT)_per_s": 19.6}}}, "species": [{"species": "Zr(iBu)Cl3", "name": "trichloro(isobutyl)zirconium", "formula": "C4H9Cl3Zr", "spin": "singlet", "starts_relaxed": {"by the learned potential": 24, "by DFT, until clearly higher": 2}, "in_PBE0-D3(BJ)": {"bonds_to_the_centre": [{"ligand": "iBu", "count": 1, "distances_Å": {"Zr–C": 2.16}, "bond_order": 0.9, "relaxed_force_constant_N_per_m": 216, "ligand's_intrinsic_charge_e": -0.22}, {"ligand": "Cl", "count": 1, "distances_Å": {"Zr–Cl": 2.333}, "bond_order": 1.03, "relaxed_force_constant_N_per_m": 232, "ligand's_intrinsic_charge_e": -0.34}, {"ligand": "Cl", "count": 2, "distances_Å": {"Zr–Cl": 2.346}, "bond_order": 0.99, "relaxed_force_constant_N_per_m": 221, "ligand's_intrinsic_charge_e": -0.37}], "angles_degrees": {"C–Zr–Cl": [105, 107], "Cl–Zr–Cl": [109, 110, 118]}, "centre's_charge_e": {"intrinsic": 1.28, "Bader": 2.29}, "dipole_moment_D": 2.98, "highest_filled_level_eV": -7.76, "orbital_gap_eV": 5.58, "zero_point_energy_kJ_per_mol": 324.7, "entropy_at_298_K_J_per_mol_K": 465, "strongest_harmonic_infrared_bands_[cm⁻¹,km/mol]": [[388, 58], [405, 115], [474, 48], [2714, 99], [3129, 66]], "atoms_Å": "Zr 0.000 0.000 0.000; C -3.380 -1.697 0.017; C -2.057 -1.611 0.762; C -2.069 -2.402 2.062; C -0.865 -1.975 -0.127; H -3.576 -2.733 -0.265; H -3.362 -1.092 -0.891; H -4.207 -1.349 0.639; H -1.988 -0.536 1.089; H -1.125 -2.296 2.599; H -2.873 -2.067 2.720; H -2.223 -3.461 1.845; H -1.153 -2.257 -1.141; H -0.231 -2.756 0.298; Cl 1.947 -0.106 -1.281; Cl -1.516 1.484 -1.001; Cl 0.568 0.361 2.247"}}, {"species": "ZrCl3", "name": "zirconium trichloride", "formula": "Cl3Zr", "spin": "doublet", "⟨S²⟩_in_ωB97M-V": 0.751, "starts_relaxed": {"by the learned potential": 16, "by DFT, until clearly higher": 5}, "in_PBE0-D3(BJ)": {"bonds_to_the_centre": [{"ligand": "Cl", "count": 3, "distances_Å": {"Zr–Cl": 2.327}, "bond_order": 1.03, "relaxed_force_constant_N_per_m": 235, "ligand's_intrinsic_charge_e": -0.36}], "angles_degrees": {"Cl–Zr–Cl": [120]}, "centre's_charge_e": {"intrinsic": 1.07, "Bader": 1.92}, "centre's_intrinsic_spin_population": 1.05, "dipole_moment_D": 0.0, "highest_filled_level_eV": -6.25, "orbital_gap_eV": 3.61, "zero_point_energy_kJ_per_mol": 8.6, "entropy_at_298_K_J_per_mol_K": 342, "strongest_harmonic_infrared_bands_[cm⁻¹,km/mol]": [[423, 245]], "atoms_Å": "Zr 0.000 0.000 0.000; Cl 0.529 -2.262 0.126; Cl -2.108 0.664 -0.728; Cl 1.581 1.598 0.600"}}, {"species": "iBu", "name": "isobutyl radical", "formula": "C4H9", "smiles": "[CH2]C(C)C", "spin": "doublet", "⟨S²⟩_in_ωB97M-V": 0.753}], "run_times": ["search over shapes, conformers and spins, with the learned potential OrbMol-v2, 3 runs (4 to 17 atoms): 11 to 116 s each on 4 vCPUs (AMD EPYC).", "PBE0-D3(BJ) relaxations and vibrations, in the DFT code (17 atoms): 483 s on 8 vCPUs (Intel Xeon).", "single points in four functionals, with PBE0's charges and bond orders, in the DFT code (17 atoms): 139 s on 8 vCPUs (AMD EPYC).", "PBE0-D3(BJ) relaxations and vibrations, in the DFT code, 2 runs (4 to 13 atoms): 43 to 356 s each on 4 vCPUs (AMD EPYC).", "single points in four functionals, with PBE0's charges and bond orders, in the DFT code, 2 runs (4 to 13 atoms): 35 to 59 s each on 4 vCPUs (AMD EPYC).", "PBE0 single points without and with spin–orbit coupling, in the DFT code (17 atoms): 24 s on 8 vCPUs (AMD EPYC).", "CCSD(T) in a triple-zeta basis, and MP2 in a quadruple-zeta one, in the DFT code (17 atoms): 291 s on 32 vCPUs (AMD EPYC).", "PBE0 single points without and with spin–orbit coupling, in the DFT code, 2 runs (4 to 13 atoms): 27 s each on 4 vCPUs (AMD EPYC).", "CCSD(T) in a triple-zeta basis, and MP2 in a quadruple-zeta one, in the DFT code, 2 runs (4 to 13 atoms): 80 to 82 s each on 8 vCPUs (AMD EPYC).", "PBE0-D3(BJ) single points of the two unrelaxed fragments, in the DFT code (4 atoms): 15 s on 4 vCPUs (AMD EPYC)."]}